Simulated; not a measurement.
{"formula": "Ta5W4Rh", "space_group": "P4/mmm", "property": "plasma frequency and Fermi velocity", "method": {"name": "r²SCAN", "program": "The DFT code and BoltzTraP2 26.3.1", "known_error": "In our tests on 28 metals, its plasma frequencies missed the measured ones by 13% in the median and were mostly too high, most of all in the magnets Fe and FeSn, at 1.7 and 2.6 times the measured."}, "notes": ["BoltzTraP2 interpolated the bands from 1965 irreducible k-points. The sums over the Fermi surface are at 300 K, without spin–orbit coupling. The plasma frequency is Drude's, unscreened. All electrons are taken to have one mean free path λ, which isn't calculated. Correlations that make electrons heavier are left out."], "values": {"plasma_frequency_eV": 5.03, "rms_fermi_velocity_1e5_m_per_s": 5.56, "resistivity_times_mean_free_path_1e-16_ohm_m2": 12.0, "lowest_plasma_frequency_eV": 4.21, "highest_plasma_frequency_eV": 5.4, "resistivity_times_mean_free_path_along_best_axis_1e-16_ohm_m2": 10.4, "resistivity_times_mean_free_path_along_worst_axis_1e-16_ohm_m2": 17.6}, "structure": {"cell": {"a": 3.224, "c": 16.013}, "sites": [["Ta", "1a", 0, 0, 0], ["Ta", "2g", 0, 0, 0.2024], ["Ta", "2g", 0, 0, 0.4004], ["W", "2h", 0.5, 0.5, 0.1006], ["W", "2h", 0.5, 0.5, 0.3037], ["Rh", "1d", 0.5, 0.5, 0.5]], "relaxed_in": "r²SCAN", "starting_structure": "a calculated one from the Alexandria database"}, "ground_state": {"method": "r²SCAN", "program": "dft", "energy_above_hull_meV_per_atom": 28, "magnetic_order": "none"}, "notes_on_the_results": {"notes": ["The plasma frequency is 5.40 eV in the ab plane and 4.21 along c, with a root mean square of 5.03. On their own k-mesh, these sums have 0.52 states per eV and atom at the Fermi level.", "The resistivity times λ is 10.4 × 10⁻¹⁶ Ω m² in the ab plane and 17.6 along c, with a harmonic mean of 12.0."]}, "run_times": {"this_property": ["r²SCAN single point with band energies (10 atoms, 288 k-points, bands at 56 k-points): 15 s on 4 vCPUs (AMD EPYC).", "r²SCAN single point with band energies, 9 runs (10 atoms, 288 k-points): from 9 s (bands at 132 k-points) to 26 s (bands at 982 k-points) on 16 vCPUs (AMD EPYC), summing to 2.8 min.", "BoltzTraP2, band interpolation and Boltzmann transport, 5 runs (10 atoms, 13 bands): from 6 s (56 irreducible k-points) to 31 s (1,965 irreducible k-points) on 4 vCPUs (AMD EPYC), summing to 62 s.", "Together these used 49 vCPU-minutes."]}}